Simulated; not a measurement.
{"property": "hyperfine couplings of a paramagnetic defect, as ESR and ENDOR would see them", "host": "silicon", "formula": "Si", "defect": "B on a site of Si next to an interstitial Fe", "symbol": "B_Si–Fe_i", "charge": 0, "spin_S": "3/2", "method": "Every coupling is calculated by DFT, and not measured, in the plane-wave PAW program VASP 6.6.1 (a patched build), with the tensors as in Szász, Hornos, Marsman and Gali (Phys. Rev. B 88, 075202). Each is under its method's name: the screened hybrid HSE06; DD-PBE0, an unscreened hybrid with a share of 1/ε∞ = 0.089 of exact exchange (with ε∞ from HSE06 in our DFT code); the meta-GGA r²SCAN; or the GGA PBEsol. With less exact exchange a trapped carrier tends to spread further. The cell has 216 sites, on r²SCAN's lattice from our DFT code, with the Γ point alone, a cutoff of 400 eV and the PAW files B, Fe_pv and Si_GW. The starting structure and the spin came from an earlier search over sites, shapes and spins, in r²SCAN and HSE06 in our DFT code. HSE06 relaxed it at that spin, aiming at forces under 0.05 eV/Å. Each method was then made self-consistent at that one structure and spin, from HSE06's orbitals. To show the one k-point's error, which is probably smaller in the hybrids, PBEsol was also run on a 2×2×2 Monkhorst–Pack mesh. The contact term includes VASP's perturbative term for the core's polarisation at B and Fe, which VASP finds with a GGA's potential in every method. It leaves out the frozen core's polarisation at Si. No zero-field splitting is given, since this method can't give one for spins on heavier atoms or on separate anions. The calculation is scalar-relativistic, with no spin–orbit coupling, and so has no g shift and no orbital term. It has no vibrations either. Nuclear spins, moments and abundances are from EasySpin's table, after Stone (IAEA INDC(NDS)-0658 and 0650).", "lab_check": "For transition-metal guests' own nuclei, the method missed its check against 28 measured couplings: HSE06's median error in a coupling's size was 39%, with 8 within 30%. DD-PBE0's was 39%, r²SCAN's 51% and PBEsol's 48%. Even the 16 d³ and d⁵ ions of V to Fe, which have little orbital moment, were all too small in size in HSE06, by 30 to 57%. The 5 d⁷ and d⁸ ions of Co, Ni and Cu, whose orbital term is left out, were all too large, by 15 to 216%. For nuclei other than transition-metal guests' own, the method passed its check against 73 measured couplings of 45 centres: HSE06's median error in a coupling's size was 7%, with 65 within 30%. DD-PBE0's was 7%, r²SCAN's 10% and PBEsol's 19%. HSE06's median error in 16 measured quadrupole couplings' sizes was 8%, and 58 of 71 centres had the point group of their source's model. Signs weren't checked, and many of the measured values were read from abstracts or from others' tables. Another 8 measured centres have no finished calculation.", "known_error": "In tests in HSE06 on a few centres, the largest coupling of the atom with the most spin changed by up to 7% in a cell twice as large (5 centres, in SiC, AlN, Si₃N₄ and HfO₂), by up to 3% with a higher cutoff and finer grids (9 centres), and by under 1% when relaxed further (10). In the first two of those tests, weaker couplings changed by up to 11% and 6%. All of those were at the Γ point. For five more centres in smaller cells of InGaZnO₄, In₂O₃ and ZnO, three of them at a mean-value point, the higher cutoff and finer grids changed none by over 4%. In narrower gaps the spin reaches further, and the errors are larger: for Se⁺ in Si, in PBEsol, 512 sites on a mesh changed the nearest Si's coupling by about 20%, and a weaker one by over a factor of two. Each PAW file was tested on a few small radicals or free ions, against all-electron X2C in PySCF in the same functional, with the coupling's operator by our own code. Each isotope below has VASP's error in a for the worst test with s-like spin, and for the worst with pure p or d spin, whose a comes from polarisation alone, where there was such a test. Those errors are percentages of the all-electron HSE06 value, and a positive one lies on the side away from zero. With p or d spin, much of r²SCAN's and PBEsol's difference from HSE06 in a is this error in the core's treatment, so b and the atoms' spins compare the functionals more fairly. The field gradients weren't tested in that way. Quadrupole couplings of B, Zn, Ga, Ge and In may be somewhat off. Searching 61 defects again, with three times the random moves, found a lower state at 7 of their 183 stable charges (4%).", "definitions": "Couplings are for H = S·A·I, with the state's whole spin S, and include the sign of the isotope's magnetic moment. The isotropic part a is the contact term. The axial part b is half of the dipolar principal value of largest size, so an axial tensor has a + 2b along its axis and a − b across it. At g = 2, 28.0 MHz splits a line by 1 mT. Vzz is the electric field gradient's principal value of largest size, and η is |Vxx − Vyy|/|Vzz|. In the methods other than HSE06, b and Vzz are from the principal values whose axes lie nearest to HSE06's. An atom's spin is the net spin, in electrons, of all the space that is nearer to it than to any other atom, so a vacancy's is shared among its neighbours. The parts by angular momentum are those within its PAW sphere, which misses much of a diffuse orbital and can take in some of a neighbour's. Places are in Å from the defect's middle. They and the axes are in the Cartesian frame of the primitive cell below. A small v is a vacancy.", "notes": ["Spin lies in the d shell of Fe. Except in high-spin d⁵ and octahedral d³, the missing orbital term can change its couplings by up to a factor of three, or even their sign."], "structure_in_HSE06": {"in_words": "One B lies on a 4-fold site of Si, with 4 Si at 2.07 to 2.13 Å and 1 Fe at 2.26 Å. One Fe lies between the sites, with 1 B at 2.26 Å and 9 Si at 2.40 to 2.81 Å. Those two atoms are 2.26 Å apart.", "atoms_as_element_x_y_z_spin": ["B 0.65 -0.65 -0.66 0.01", "Fe -0.65 0.65 0.66 2.72", "Si 1.85 -1.85 -1.85 0.01", "Si -0.56 0.56 -1.91 0.01", "Si 1.91 0.56 0.56 0.01", "Si -0.56 -1.91 0.56 0.01", "Si -2.07 -0.68 2.07 0.05", "Si 0.68 2.07 2.07 0.05", "Si -2.07 2.07 -0.68 0.05", "Si -0.72 0.72 3.46 -0.02", "Si -3.46 0.72 0.72 -0.02", "Si -0.72 3.46 0.72 -0.02"]}, "spin_on_all_atoms_by_element": {"HSE06": {"B": 0.01, "Fe": 2.72, "Si": 0.26}, "DD-PBE0": {"B": 0.04, "Fe": 2.47, "Si": 0.49}, "r²SCAN": {"B": 0.04, "Fe": 2.52, "Si": 0.44}, "PBEsol": {"B": 0.07, "Fe": 2.14, "Si": 0.79}, "PBEsol on the mesh": {"B": 0.06, "Fe": 2.2, "Si": 0.74}}, "isotopes": {"⁵⁷Fe": {"I": "1/2", "γ/2π_MHz/T": 1.379, "natural_abundance_percent": 2.119, "tests_on_radicals": {"with pure d spin": {"all_electron_a_in_HSE06_MHz": -40.0, "VASP's_error_percent": {"HSE06": -3, "r²SCAN": 23, "PBEsol": 2}}}}, "¹¹B": {"I": "3/2", "γ/2π_MHz/T": 13.663, "Q_barn": 0.04059, "natural_abundance_percent": 80.1, "tests_on_radicals": {"with s-like spin": {"all_electron_a_in_HSE06_MHz": 375, "VASP's_error_percent": {"HSE06": 1, "r²SCAN": 2, "PBEsol": 4}}, "with pure p spin": {"all_electron_a_in_HSE06_MHz": -22.0, "VASP's_error_percent": {"HSE06": 99, "r²SCAN": -81, "PBEsol": 5}}, "VASP's_error_in_b_in_HSE06_percent": 2}}, "²⁹Si": {"I": "1/2", "γ/2π_MHz/T": -8.465, "natural_abundance_percent": 4.6832, "tests_on_radicals": {"with s-like spin": {"all_electron_a_in_HSE06_MHz": -416, "VASP's_error_percent": {"HSE06": 1, "r²SCAN": -5, "PBEsol": 2}}, "with pure p spin": {"all_electron_a_in_HSE06_MHz": -145, "VASP's_error_percent": {"HSE06": 3, "r²SCAN": -15, "PBEsol": 8}}, "VASP's_error_in_b_in_HSE06_percent": -1}}}, "about_the_shells": "No symmetry was imposed on the runs. The approximate point group has those of the crystal's operations that keep the nearby atoms within 0.07 Å (0.2 Å in a flexible network, if its bonds match), and the main spins and their couplings within 15%, in HSE06 or on a mesh if one was run. Spins and tensors are averaged over it, since the supercell and its k-point often have less symmetry than the defect. Where they split like nuclei by more than that, the group found is too low. A shell is the nuclei of one element that lie about as far from the defect's middle and whose principal values match within about 5% of the largest, by symmetry or by chance. Its values are their mean, and its place, neighbours and axis are those of one of them. Only the defect's own atoms, those with the most spin and the most strongly coupled are given, and none that lies nearly as close to the defect's image in the next cell. The values are for one frozen structure, whose spin can be gathered on fewer atoms than ESR finds. A real centre that hops or tunnels between like distortions shows their average, and one on another of the host's sites may differ.", "approximate_point_group": "C3v", "shells": [{"nucleus": "⁵⁷Fe", "count": 1, "role": "the defect's own and the one with the most spin in HSE06", "place_Å": "-0.65 0.65 0.66", "neighbours": "1 B at 2.26 Å and 9 Si at 2.40 to 2.81 Å", "spin_on_each_atom": {"HSE06": 2.723, "DD-PBE0": 2.47, "r²SCAN": 2.522, "PBEsol": 2.139, "PBEsol on the mesh": 2.204}, "spin_in_its_sphere_in_HSE06": {"s": 0.015, "p": 0.017, "d": 2.663}, "isotropic_a_MHz": {"HSE06": -14.9, "DD-PBE0": -13.2, "r²SCAN": -10.5, "PBEsol": -11.6, "PBEsol on the mesh": -11.4}, "core's_part_of_a_in_HSE06_MHz": -29.4, "axial_b_MHz": {"HSE06": 2.65, "DD-PBE0": 2.52, "r²SCAN": 2.12, "PBEsol": 1.85, "PBEsol on the mesh": 2.26}, "principal_values_in_HSE06_MHz": [-17.6, -17.6, -9.65], "axis_of_b_in_HSE06": "0.58 -0.58 -0.58"}, {"nucleus": "¹¹B", "count": 1, "role": "the defect's own", "place_Å": "0.65 -0.65 -0.66", "from_the_nearest_atom_with_the_most_spin_Å": 2.26, "neighbours": "4 Si at 2.07 to 2.13 Å and 1 Fe at 2.26 Å", "spin_on_each_atom": {"HSE06": 0.015, "DD-PBE0": 0.039, "r²SCAN": 0.04, "PBEsol": 0.068, "PBEsol on the mesh": 0.056}, "spin_in_its_sphere_in_HSE06": {"s": -0.003, "p": 0.008}, "isotropic_a_MHz": {"HSE06": -4.98, "DD-PBE0": -3.87, "r²SCAN": -1.87, "PBEsol": -2.23, "PBEsol on the mesh": -2.6}, "core's_part_of_a_in_HSE06_MHz": -0.69, "axial_b_MHz": {"HSE06": 0.99, "DD-PBE0": 0.88, "r²SCAN": 0.81, "PBEsol": 0.79, "PBEsol on the mesh": 0.83}, "principal_values_in_HSE06_MHz": [-5.97, -5.97, -3.01], "axis_of_b_in_HSE06": "0.58 -0.58 -0.58", "quadrupole_coupling_eQVzz/h_MHz": {"HSE06": -0.4, "DD-PBE0": -0.35, "r²SCAN": -0.36, "PBEsol": -0.31, "PBEsol on the mesh": -0.32}, "η_in_HSE06": 0.0}, {"nucleus": "²⁹Si", "count": 1, "place_Å": "1.85 -1.85 -1.85", "from_the_nearest_atom_with_the_most_spin_Å": 4.33, "neighbours": "1 B at 2.07 Å and 3 Si at 2.39 Å", "spin_on_each_atom": {"HSE06": 0.012, "DD-PBE0": 0.021, "r²SCAN": 0.021, "PBEsol": 0.026, "PBEsol on the mesh": 0.026}, "spin_in_its_sphere_in_HSE06": {"s": 0.005, "p": 0.006}, "isotropic_a_MHz": {"HSE06": -15.3, "DD-PBE0": -17.0, "r²SCAN": -17.8, "PBEsol": -14.8, "PBEsol on the mesh": -18.5}, "axial_b_MHz": {"HSE06": -0.89, "DD-PBE0": -1.41, "r²SCAN": -1.4, "PBEsol": -1.7, "PBEsol on the mesh": -1.6}, "principal_values_in_HSE06_MHz": [-17.1, -14.4, -14.4], "axis_of_b_in_HSE06": "0.58 -0.58 -0.58"}, {"nucleus": "²⁹Si", "count": 3, "place_Å": "-3.46 0.72 0.72", "from_the_nearest_atom_with_the_most_spin_Å": 2.81, "neighbours": "4 Si at 2.36 to 2.39 Å and 1 Fe at 2.81 Å", "spin_on_each_atom": {"HSE06": -0.017, "DD-PBE0": -0.008, "r²SCAN": -0.016, "PBEsol": 0.003, "PBEsol on the mesh": 0.002}, "spin_in_its_sphere_in_HSE06": {"s": 0.002, "p": -0.01, "d": 0.002}, "isotropic_a_MHz": {"HSE06": -6.67, "DD-PBE0": -7.45, "r²SCAN": -6.19, "PBEsol": -7.42, "PBEsol on the mesh": -8.39}, "axial_b_MHz": {"HSE06": 0.83, "DD-PBE0": 0.85, "r²SCAN": 1.0, "PBEsol": 0.85, "PBEsol on the mesh": 0.8}, "principal_values_in_HSE06_MHz": [-8.01, -6.98, -5.01], "axis_of_b_in_HSE06": "0.00 -0.71 0.71"}, {"nucleus": "²⁹Si", "count": 3, "place_Å": "0.68 2.07 2.07", "from_the_nearest_atom_with_the_most_spin_Å": 2.41, "neighbours": "4 Si at 2.36 to 2.47 Å and 1 Fe at 2.41 Å", "spin_on_each_atom": {"HSE06": 0.055, "DD-PBE0": 0.074, "r²SCAN": 0.077, "PBEsol": 0.087, "PBEsol on the mesh": 0.084}, "spin_in_its_sphere_in_HSE06": {"s": 0.002, "p": 0.025, "d": -0.003}, "isotropic_a_MHz": {"HSE06": -3.96, "DD-PBE0": -2.29, "r²SCAN": -8.03, "PBEsol": -1.2, "PBEsol on the mesh": -2.11}, "axial_b_MHz": {"HSE06": -1.48, "DD-PBE0": -2.05, "r²SCAN": -2.16, "PBEsol": -2.45, "PBEsol on the mesh": -2.31}, "principal_values_in_HSE06_MHz": [-6.93, -3.88, -1.06]}, {"nucleus": "²⁹Si", "count": 3, "place_Å": "-0.56 -1.91 0.56", "from_the_nearest_atom_with_the_most_spin_Å": 2.56, "neighbours": "1 B at 2.13 Å, 3 Si at 2.37 to 2.47 Å and 1 Fe at 2.56 Å", "spin_on_each_atom": {"HSE06": 0.005, "DD-PBE0": 0.017, "r²SCAN": 0.012, "PBEsol": 0.024, "PBEsol on the mesh": 0.026}, "spin_in_its_sphere_in_HSE06": {"s": 0.001, "p": 0.001, "d": 0.001}, "isotropic_a_MHz": {"HSE06": -3.3, "DD-PBE0": -3.31, "r²SCAN": -3.26, "PBEsol": -2.76, "PBEsol on the mesh": -4.24}, "axial_b_MHz": {"HSE06": -1.17, "DD-PBE0": -1.42, "r²SCAN": -1.38, "PBEsol": -1.42, "PBEsol on the mesh": -1.45}, "principal_values_in_HSE06_MHz": [-5.64, -2.22, -2.03], "axis_of_b_in_HSE06": "0.68 0.28 -0.68"}, {"nucleus": "²⁹Si", "count": 3, "place_Å": "-4.80 2.09 2.09", "from_the_nearest_atom_with_the_most_spin_Å": 4.62, "neighbours": "4 Si at 2.35 to 2.36 Å", "spin_on_each_atom": {"HSE06": 0.007, "DD-PBE0": 0.01, "r²SCAN": 0.009, "PBEsol": 0.013, "PBEsol on the mesh": 0.012}, "spin_in_its_sphere_in_HSE06": {"s": 0.001, "p": 0.004}, "isotropic_a_MHz": {"HSE06": -3.68, "DD-PBE0": -4.0, "r²SCAN": -4.4, "PBEsol": -4.13, "PBEsol on the mesh": -4.93}, "axial_b_MHz": {"HSE06": -0.45, "DD-PBE0": -0.58, "r²SCAN": -0.57, "PBEsol": -0.76, "PBEsol on the mesh": -0.66}, "principal_values_in_HSE06_MHz": [-4.58, -3.28, -3.17], "axis_of_b_in_HSE06": "0.70 -0.51 -0.51"}, {"nucleus": "²⁹Si", "count": 3, "place_Å": "-4.80 -0.65 -0.65", "from_the_nearest_atom_with_the_most_spin_Å": 4.54, "neighbours": "4 Si at 2.35 to 2.36 Å", "spin_on_each_atom": {"HSE06": 0.004, "DD-PBE0": 0.005, "r²SCAN": 0.005, "PBEsol": 0.006, "PBEsol on the mesh": 0.006}, "spin_in_its_sphere_in_HSE06": {"s": 0.001, "p": 0.002}, "isotropic_a_MHz": {"HSE06": -2.49, "DD-PBE0": -2.79, "r²SCAN": -2.94, "PBEsol": -2.99, "PBEsol on the mesh": -3.58}, "axial_b_MHz": {"HSE06": -0.3, "DD-PBE0": -0.36, "r²SCAN": -0.34, "PBEsol": -0.4, "PBEsol on the mesh": -0.39}, "principal_values_in_HSE06_MHz": [-3.09, -2.25, -2.14], "axis_of_b_in_HSE06": "0.74 0.48 0.48"}], "agreement_between_methods": {"about": "Each is against HSE06. The overlap is 1 − Σ|s − s′|/Σ(|s| + |s′|) over all atoms, and is 1 where their spins are the same. The counts and the mean are over the shells above that have a principal value of 5 MHz or more in HSE06, and the mean is of the changes' sizes, in the principal value whose axis lies nearest to that of HSE06's largest.", "DD-PBE0": {"overlap_of_the_atoms'_spins": 0.92, "shells_with_the_same_sign_of_a": "6 of 6", "same_strongest_shell": false, "mean_change_in_the_largest_principal_value_percent": 13}, "r²SCAN": {"overlap_of_the_atoms'_spins": 0.93, "shells_with_the_same_sign_of_a": "6 of 6", "same_strongest_shell": false, "mean_change_in_the_largest_principal_value_percent": 32}, "PBEsol": {"overlap_of_the_atoms'_spins": 0.81, "shells_with_the_same_sign_of_a": "6 of 6", "same_strongest_shell": false, "mean_change_in_the_largest_principal_value_percent": 18}}, "host_crystal": {"space_group": "Fd-3m", "primitive_cell_Å": ["0.0000 2.7221 -2.7221", "-2.7221 -2.7221 0.0000", "0.0000 2.7221 2.7221"], "supercell_matrix": [[-3, -6, -3], [-3, 0, 3], [-3, 0, -3]], "nearest_image_Å": 16.3}, "run_times": ["a rough start in PBEsol or PBEsol+U, an HSE06 relaxation, and the couplings in HSE06 and then in the three other methods, and in PBEsol on a mesh, in VASP (217 atoms): 7,902 s on 32 vCPUs (AMD EPYC)."]}